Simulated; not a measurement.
{"formula": "Rb2Al2Sb2O7", "space_group": "P-3m1", "property": "lattice thermal conductivity", "of": {"temperature_K": 300}, "method": {"name": "the phonons' Boltzmann equation with three-phonon, four-phonon and isotope scattering, and wave-like tunnelling between branches, on forces from r²SCAN", "program": "The DFT code, phono3py 4.13 and FourPhonon 1.3, with our own scripts for the force constants", "known_error": "In our test of r²SCAN near 300 K on 44 crystals that are bonded in three dimensions, it lay typically 13% above single crystals' measured values and 50% above polycrystals', and one in ten was off by a factor of 2."}, "notes": ["The crystal is taken as perfectly ordered, and any mixing of its elements on one kind of site, as in a solid solution, would usually lower the conductivity, and greatly if their masses differ widely.", "The conductivity is a mean over directions, for the perfect lattice as it is at 0 K, whether or not that survives to this temperature.", "The force constants were fitted to the forces in 88 randomly displaced supercells, with Born charges found by perturbation theory with r²SCAN.", "The strongest bonds set the cubic forces' share, which says little of a loosely held atom.", "The carriers' medians are weighted by the heat that each mode carries, and that of the free path needn't be the product of the other two. These medians follow whichever modes still carry the heat, so more scattering can raise them.", "The carriers' speed along a direction is only its part that way, and the figures that name no direction are of the mean.", "Branches are counted from the lowest at each wavevector.", "The phonons' mesh has 567 wavevectors, and a listed mode's share of the heat is that of all its equivalent wavevectors together. The modes nearest Γ also stand for the longer waves that the mesh misses, so their shares, and those of the lowest frequencies, depend on the mesh. The four-phonon rates are sampled at random, so the lifetime and share of a mode that is scattered mostly that way can be far off.", "Tunnelling between branches is in the conductivity, and is left out of the shares of the heat and of the medians.", "An element's sites are numbered in the order in which the structure lists them.", "Wavevectors q are in the reciprocal axes of the conventional cell.", "The values leave out spin–orbit coupling.", "The remaining notes are on the crystal's structure and ground state.", "The gap in r²SCAN is typically 20 to 30% too narrow, by our tests."], "values": {"conductivity_W_per_m_K": 3.0, "conductivity_by_axis_W_per_m_K": {"a": 3.8, "b": 3.8, "c": 1.6}, "isotopically_pure_conductivity_W_per_m_K": 3.1, "conductivity_in_100_nm_grains_W_per_m_K": 2.4, "conductivity_by_axis_within_one_100_nm_grain_W_per_m_K": {"a": 2.9, "b": 2.9, "c": 1.3}, "frequency_below_which_heat_is_carried_in_100_nm_grains_cm-1": {"50%": 60, "90%": 184}, "percent_of_heat_by_the_lowest_three_branches_in_100_nm_grains": 47, "lattice_thermal_diffusivity_mm2_per_s": 1.7, "isochoric_heat_capacity_MJ_per_m3_K": 1.75, "heat_carriers": {"median_free_path_nm": 19, "median_speed_km_per_s": 2.4, "median_lifetime_ps": 8.6, "percent_of_heat_capacity_that_carries_half_the_heat": 1.6}, "heat_carriers_along_the_best_direction": {"median_speed_km_per_s": 2.0, "median_lifetime_ps": 9.2, "percent_of_heat_capacity_that_carries_half_the_heat": 0.94}, "heat_carriers_along_the_worst_direction": {"median_speed_km_per_s": 1.7, "median_lifetime_ps": 7.2, "percent_of_heat_capacity_that_carries_half_the_heat": 0.68}, "frequency_below_which_heat_is_carried_cm-1": {"50%": 55, "90%": 146}, "percent_of_heat_by_frequency_cm-1": {"0 to 50": 46, "50 to 100": 37, "100 to 150": 7, "150 to 200": 3, "200 to 250": 1, "250 to 300": 1, "300 to 350": 1, "over 350": 4}, "percent_of_heat_by_branch": {"1": 15, "2": 15, "3": 26, "4": 9, "5": 11, "6": 3, "7 to 39": 21}, "modes_that_carry_the_most_heat": [{"branch": 3, "at": "q = (1/9, 0, 0)", "equivalent_wavevectors": 6, "frequency_cm-1": 43, "speed_km_per_s": 5.2, "lifetime_ps": 26, "percent_of_heat": 9.2}, {"branch": 3, "at": "q = (0, 1/9, 1/7)", "equivalent_wavevectors": 6, "frequency_cm-1": 45, "speed_km_per_s": 5.0, "lifetime_ps": 17, "percent_of_heat": 4.3}, {"branch": 3, "at": "q = (1/9, 0, 1/7)", "equivalent_wavevectors": 6, "frequency_cm-1": 44, "speed_km_per_s": 4.8, "lifetime_ps": 18, "percent_of_heat": 4.3}, {"branch": 2, "at": "q = (1/9, 0, 0)", "equivalent_wavevectors": 6, "frequency_cm-1": 23, "speed_km_per_s": 2.7, "lifetime_ps": 22, "percent_of_heat": 2.0}, {"branch": 1, "at": "q = (1/9, 0, 0)", "equivalent_wavevectors": 6, "frequency_cm-1": 13, "speed_km_per_s": 1.8, "lifetime_ps": 38, "percent_of_heat": 1.6}, {"branch": 2, "at": "q = (1/9, 1/9, 1/7)", "equivalent_wavevectors": 12, "frequency_cm-1": 42, "speed_km_per_s": 2.7, "lifetime_ps": 13, "percent_of_heat": 1.6}, {"branch": 4, "at": "q = (1/9, 1/9, 1/7)", "equivalent_wavevectors": 12, "frequency_cm-1": 66, "speed_km_per_s": 3.2, "lifetime_ps": 7.8, "percent_of_heat": 1.3}, {"branch": 2, "at": "q = (1/9, 0, 1/7)", "equivalent_wavevectors": 6, "frequency_cm-1": 26, "speed_km_per_s": 2.6, "lifetime_ps": 18, "percent_of_heat": 1.3}], "heat_capacity_weighted_anharmonic_linewidth_percent_of_frequency": 2.6, "cubic_forces_at_classical_thermal_displacements_percent_of_harmonic": 17, "four_phonon_percent_of_heat_carrying_phonons_scattering": 15, "tunnelling_percent_of_conductivity": 7}, "structure": {"cell": {"a": 5.686, "c": 8.399}, "sites": [["Rb", "2d", "1/3", "2/3", 0.4071], ["Al", "2c", 0, 0, 0.2037], ["Sb", "2d", "1/3", "2/3", 0.848], ["O", "1a", 0, 0, 0], ["O", "6i", 0.1679, 0.8321, 0.7202]], "relaxed_in": "r²SCAN", "starting_structure": "a calculated one from the Materials Project"}, "ground_state": {"method": "r²SCAN", "program": "dft", "energy_above_hull_meV_per_atom": 0, "magnetic_order": "none"}, "notes_on_the_results": {"notes": ["The conductivity would be 19% higher without four-phonon scattering, and 1% lower in the relaxation-time approximation.", "Our own correction for the longest sound waves, which phono3py's mesh samples poorly, gives 11% of the conductivity.", "The grains' walls are taken to scatter every phonon. The conductivity in grains includes 0.21 W/(m K) of tunnelling, which was calculated again with the walls' scattering added to the modes' widths. The values by axis within one grain include tunnelling.", "Tunnelling isn't calculated again for the mean values without four-phonon scattering and with one isotope of each element, but is held at 0.21 W/(m K).", "By the fitted force constants, the lowest optical mode at Γ is 46 cm⁻¹, moving the atoms mostly perpendicular to c, with 64% of its kinetic energy on Sb, 17% on O (17% on O2) and 13% on Rb; and the lowest mode of the waves that double the cell, at A, is 30 cm⁻¹, moving the atoms mostly perpendicular to c, with 47% of its kinetic energy on Sb, 33% on Rb and 14% on O (14% on O2). Under 40 cm⁻¹ the fit can be off by tens of cm⁻¹, and can hide a weak instability. A mode can be low because its atoms are heavy, so these shares needn't show which atom is held most loosely.", "A separate calculation of its harmonic spectrum, by frozen waves, found no imaginary mode at its own wavevectors."]}, "run_times": {"this_property": ["Drawing of randomly displaced supercells: 1 s on 4 vCPUs (AMD EPYC).", "r²SCAN single point, 26 runs: from 17 s (39 atoms, 6 k-points) to 31 s (65 atoms, 3 k-points) on 4 vCPUs (AMD EPYC), summing to 9.8 min.", "r²SCAN single point, 66 runs: from 7 s (52 atoms, 6 k-points) to 16 s (65 atoms, 2×2×2 k-mesh) on 16 vCPUs, summing to 12 min.", "r²SCAN DFPT permittivity and Born charges with their ground state (13 atoms, 48 k-points, further k-points of its own for the field's response): 14 s on 16 vCPUs (AMD EPYC).", "phono3py and FourPhonon, phonon Boltzmann transport with three-phonon scattering and randomly sampled four-phonon processes, after a fit of force constants to given forces (13 atoms, 567 three-phonon q-points): 2.8 min on 16 vCPUs (Intel Xeon).", "Together these used 4.6 vCPU-hours."]}}